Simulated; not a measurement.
{"formula": "CaY2Co", "space_group": "C2/m", "property": "plasma frequency and Fermi velocity", "method": {"name": "r²SCAN", "program": "The DFT code and BoltzTraP2 26.3.1", "known_error": "In our tests on 28 metals, its plasma frequencies missed the measured ones by 13% in the median and were mostly too high, most of all in the magnets Fe and FeSn, at 1.7 and 2.6 times the measured."}, "notes": ["BoltzTraP2 interpolated the bands from 900 irreducible k-points. The sums over the Fermi surface are at 300 K, without spin–orbit coupling. The plasma frequency is Drude's, unscreened. All electrons are taken to have one mean free path λ, which isn't calculated. Correlations that make electrons heavier are left out.", "These are the figures of the magnetic order that is given, and can change much with that order.", "The remaining notes are on the crystal's structure and ground state.", "r²SCAN puts the magnetic metals Cr, Fe and Co too low in energy beside many of their compounds, so one that has been made can seem unstable, most of all where that element is among its competing phases.", "r²SCAN can give a metal moments that are too large, or that the real one lacks, and can choose the wrong order."], "values": {"plasma_frequency_eV": 1.66, "rms_fermi_velocity_1e5_m_per_s": 2.03, "resistivity_times_mean_free_path_1e-16_ohm_m2": 40.0, "lowest_plasma_frequency_eV": 1.25, "highest_plasma_frequency_eV": 1.99, "resistivity_times_mean_free_path_along_best_axis_1e-16_ohm_m2": 31.4, "resistivity_times_mean_free_path_along_worst_axis_1e-16_ohm_m2": 57.0}, "structure": {"cell": {"a": 13.849, "b": 3.628, "c": 9.269, "beta": 90.4}, "sites": [["Ca", "4i", 0.1294, 0, 0.4767], ["Y", "4i", 0.2615, 0, 0.844], ["Y", "4i", 0.476, 0, 0.1752], ["Co", "4i", 0.103, 0, 0.0321]], "relaxed_in": "r²SCAN", "starting_structure": "a calculated one from the Alexandria database"}, "ground_state": {"method": "r²SCAN", "program": "dft", "energy_above_hull_meV_per_atom": 45, "magnetic_order": "antiferromagnetic"}, "notes_on_the_results": {"notes": ["The plasma frequency is 1.99 eV at 16° from c, 1.64 at 16° from the normal to the bc plane and 1.25 along b, with a root mean square of 1.66. On their own k-mesh, these sums have 0.74 states per eV and atom at the Fermi level.", "The resistivity times λ is 31.4 × 10⁻¹⁶ Ω m² at 24° from c, 39.1 at 9° from [101] and 57.0 along b, with a harmonic mean of 40.0."]}, "run_times": {"this_property": ["r²SCAN single point with band energies, 8 runs (16 atoms, 320 k-points, spin-polarised): from 2.2 min (bands at 130 k-points) to 3.6 min (bands at 320 k-points) on 16 vCPUs (AMD EPYC), summing to 23 min.", "BoltzTraP2, band interpolation and Boltzmann transport, 4 runs (16 atoms): from 3 s (26 bands, 130 irreducible k-points) to 6 s (24 bands, 900 irreducible k-points) on 4 vCPUs (AMD EPYC), summing to 16 s.", "Together these used 6.2 vCPU-hours."]}}